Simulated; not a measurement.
{"formula": "Al3BC3", "space_group": "P6_3cm", "property": "point defect", "of": {"defect": "interstitial C"}, "method": {"name": "r²SCAN supercell at one k-point, searched from several starting structures in PBEsol, corrected for its size, and set against HSE06's band edges", "program": "VASP 6.6.1, with our DFT code for the band edges and the permittivity, and pydefect 0.10.1 for the correction"}, "notes": ["Charges from +4 to −4 were calculated, in a supercell of 126 atoms whose images lie 10.2 Å apart. There, at one mean-value k-point, away from Γ, VASP relaxed 34 defect structures with PBEsol, and then, with r²SCAN, the best at each charge that the defect held. A relaxation stops, often at its first step in the second functional, once it is predicted to gain under 4 meV more in the first or 8 meV in the second, and that gain is counted. One that runs out of steps may have up to 50 meV left. The size correction (after Kumagai and Oba) uses a static permittivity of 8.8 to 16.7 by axis.", "The remaining notes are on the crystal's structure and ground state.", "The gap in r²SCAN is typically 20 to 30% too narrow, by our tests."], "caution": "Some of these results are doubtful; see the notes after them.", "values": {"host_band_gap_eV": 2.58, "stable_charges": [2, 1, -2], "transition_levels": [{"charges": "+2/+1", "above_valence_band_eV": 0.48, "below_conduction_band_eV": 2.09}, {"charges": "+1/-2", "above_valence_band_eV": 1.28, "below_conduction_band_eV": 1.29}], "formation_energy_with_fermi_level_at_valence_band_top_eV": {"+3": 3.74, "+2": 2.82, "+1": 3.3, "0": 5.02, "-1": 6.07, "-2": 7.15, "-3": 9.74, "-4": 13.24}, "formation_energy_with_fermi_level_in_mid_gap_eV": 4.58, "growth_for_these_energies": {"favours_the_defect": "most", "chemical_potentials_from_elements_at_0_K_eV": {"C": 0.0}, "in_equilibrium_with": ["elemental C"]}, "opposite_growth": {"chemical_potentials_from_elements_at_0_K_eV": {"C": -0.27}, "in_equilibrium_with": ["solid Al₃BC from our own calculations"], "adds_to_formation_energy_eV": 0.27}, "unpaired_electrons": {"+2": 0, "+1": 1, "-2": 0}, "capture_of_a_carrier": {"charge_before": -1, "captures": "electron", "zero_phonon_line_eV": 1.49, "relaxation_energy_eV": 0.48, "mean_phonon_energy_meV": 92, "huang_rhys_factor": 5.2, "classical_barrier_to_nonradiative_capture_eV": 0.53, "emission_peak_if_radiative_eV": 1.01, "emission_width_at_300_K_eV": 0.51}}, "structure": {"cell": {"a": 5.901, "c": 15.854}, "sites": [["Al", "2a", 0, 0, 0], ["Al", "4b", "1/3", "2/3", 0.0288], ["Al", "6c", 0.3201, 0, 0.1442], ["Al", "6c", 0.3474, 0, 0.8894], ["B", "2a", 0, 0, 0.2767], ["B", "4b", "1/3", "2/3", 0.2608], ["C", "2a", 0, 0, 0.186], ["C", "2a", 0, 0, 0.3665], ["C", "4b", "1/3", "2/3", 0.1702], ["C", "4b", "1/3", "2/3", 0.3512], ["C", "6c", 0.3331, 0, 0.0169]], "relaxed_in": "r²SCAN", "starting_structure": "a calculated one from the Alexandria database"}, "ground_state": {"method": "r²SCAN", "program": "our DFT code", "energy_above_hull_meV_per_atom": 0, "magnetic_order": "none"}, "notes_on_the_results": {"notes": ["Aligned by the mean electrostatic potential, HSE06's valence-band top lies 0.43 eV below r²SCAN's, and its conduction-band bottom 0.04 eV above r²SCAN's, whose gap is 2.10 eV with the supercell's settings. Unless it is said below, a deep level stays put while those edges move, so its depth changes by that edge's shift.", "The level (+1/−2) takes more than one electron at once (negative U), and there the charge 0 lies 0.44 eV higher and −1 lies 0.20 eV higher.", "At a charge of +2, it has 1 C at 1.25 Å. At a charge of +1, with one unpaired electron and 60% of the atoms' spin on two C, it has 1 C at 1.31 Å. At a charge of −2, it has 3 B at 1.49 to 1.64 Å and 1 C at 1.70 Å.", "At a charge of −1 the defect can capture an electron from the conduction-band bottom, which frees 1.49 eV. The atoms then move, by 1.0 amu^½ Å in mass-weighted distance, and give 0.48 eV to phonons, so the emission peaks at 1.01 eV. Of that relaxation, 0.14 eV is the correction for the cell's size, mostly for the ions' polarisation beyond it. The motion and its forces are only those within the cell. By the forces that set off that motion, the phonons' mean energy is 92 meV, and so the Huang–Rhys factor is 5.2. That makes the band 0.50 eV wide at half its height in the cold, and 0.51 eV at 300 K. The two states' parabolas cross 0.53 eV up, which is the classical barrier to capture without light. Any error in HSE06's gap passes into these energies. This capture is at the level (−1/−2), 1.08 eV above the valence-band top and 1.49 eV below the conduction-band bottom. That isn't among the levels above, since the state at a charge of −1 misses being stable by 0.20 eV where it comes nearest. In that state, with one unpaired electron and 53% of the atoms' spin on two C, it has 3 B at 1.55 to 1.67 Å and 1 C at 1.65 Å. Stiff modes rule the phonons' mean energy, so the Huang–Rhys factor is a lower bound. In our tests in GaN, this method's emission peaks were 0.15 to 0.9 eV too low.", "With the Fermi level at the valence-band top, the formation energy is 4.10 eV at a charge of +4. By these runs that charge is never stable, and in a larger cell the defect may not keep it.", "The size correction reaches 2.0 eV, so the energy at a charge of +3 and −4 is less sure. Each charge's spin was chosen at a k-point that splits degenerate levels, and in PBEsol unless another came close there, so a higher one may be the true one. Only its likeliest places were calculated, so a lower one may have been missed. Only the nearest neighbours are listed, so longer bonds may be left out. HSE06 often makes so wide a gap too narrow, by a few tenths of an eV or, in the widest, by over 2 eV, so levels may lie further from one edge or both than is given, and one just inside the true gap may be missed. The edges' error also passes into the formation energies of charged states, and of those with a shallow or localised carrier."], "on_the_method": {"known_error": "This sort of defect wasn't checked systematically, but donors' levels deeper than 0.1 eV were 0.4 eV from measured ones on average, and anion vacancies' 0.6 eV; formation energies were 0.5 eV off for Schottky and Frenkel pairs, nearly all in halides, and a like calculation of neutral oxygen vacancies was 0.8 eV off."}}, "run_times": {"this_property": ["Our DFT code, r²SCAN single point (42 atoms, 32 k-points): 20 s on 4 vCPUs (Intel Xeon).", "Our DFT code, HSE06 single point with band energies (42 atoms, 32 k-points, bands at 1 k-point): 2.8 min on 16 vCPUs (Intel Xeon).", "Our DFT code, r²SCAN single point with band energies (42 atoms, 50 k-points, bands at 4 k-points): 18 s on 16 vCPUs (Intel Xeon).", "Our DFT code, r²SCAN DFPT Γ-point phonons, permittivity and Born charges with their ground state (42 atoms, 50 k-points, further k-points of its own for the field's response): 4.0 min on 16 vCPUs (Intel Xeon).", "pydefect, finite-size charge corrections, 43 runs: 2 to 13 s each on 4 vCPUs (AMD EPYC), summing to 2.8 min.", "Its runs, timed or not, include those on the perfect crystal, and any on an element, but not those behind its hull of competing phases."]}}